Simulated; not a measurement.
{"formula": "FeSb4O12", "space_group": "P1", "property": "orbital make-up of the electronic states", "method": {"name": "r²SCAN+U (U = 2.5 eV on Fe), with Löwdin's projections of the states", "program": "our DFT code", "known_error": "In our tests on eleven compounds of Cr to Ni, VASP's U, which acts on other orbitals than our DFT code's, gave the d states 1 to 9 points more of the valence edge, in one made the lowest empty state another band's, and moved the d states' centre up by up to 0.4 eV and the anion's p down by up to 0.6 in the five where those were compared, while another choice of orbitals often changes a share by 10 to 60% of itself."}, "notes": ["Our DFT code projects the states on free atoms' orbitals, made orthogonal by Löwdin's method, and our own script averages over energy, so counts and shares are approximate.", "A shell's centre is the mean energy of the middle 80% of its filled states, over all its element's atoms, and its marks are the means around their 10% and 90% points. Its count includes its share of the bonds, so a formally empty shell has one too.", "What a shell has below the lowest energy that is counted, as in the 2s bands of N, O and F, is left out, so its count can be short.", "Energies are from the valence-band top, and states are counted down to −12 eV, or −17 for Sb 5s. A shell may have gaps between its marks, so its centre is a mean and needn't be a level. Weight in a distant band can pull a mark far out, and the centre too.", "The U lowers the filled states of the shell that it acts on and raises the empty ones, so these figures depend on its size.", "The shares of the highest filled and the lowest empty state are means over any states that are degenerate with them. Those within 0.3 eV can differ, since a flatter band nearby can outweigh that state.", "The rest of the states lies in shells that aren't named, such as most elements' outer s, or in no orbital, as between the atoms. Most metals' empty p shells aren't projected on, so their neighbours' counts and shares take in part of that weight.", "These states are calculated without spin–orbit coupling, which would split Sb 5p.", "The remaining notes are on the crystal's structure and ground state.", "In our tests on oxides, the gap in r²SCAN with a U missed measured ones by 0.5 eV on average, and was about as often too wide as too narrow.", "r²SCAN+U can choose the wrong magnetic order, or give one to a crystal that really has none."], "structure": {"cell": {"a": 5.125, "b": 5.425, "c": 7.436, "alpha": 85.14, "beta": 89.83, "gamma": 88.48}, "sites": [["Fe", "1a", 0.0037, 0.004, 0.0031], ["Sb", "1a", 0.0041, 0.5937, 0.7847], ["Sb", "1a", 0.4927, 0.1238, 0.2956], ["Sb", "1a", 0.5003, 0.1108, 0.7778], ["Sb", "1a", 0.971, 0.5799, 0.3016], ["O", "1a", 0.1048, 0.6335, 0.0491], ["O", "1a", 0.1777, 0.9247, 0.7584], ["O", "1a", 0.1577, 0.2688, 0.3536], ["O", "1a", 0.3061, 0.782, 0.357], ["O", "1a", 0.3251, 0.4282, 0.7287], ["O", "1a", 0.3586, 0.111, 0.041], ["O", "1a", 0.627, 0.0991, 0.5374], ["O", "1a", 0.6531, 0.4361, 0.2262], ["O", "1a", 0.7174, 0.8194, 0.8676], ["O", "1a", 0.806, 0.9233, 0.2258], ["O", "1a", 0.8168, 0.2863, 0.8692], ["O", "1a", 0.8632, 0.6153, 0.5452]], "relaxed_in": "r²SCAN+U (U = 2.5 eV on Fe)", "starting_structure": "a calculated one from the Alexandria database"}, "values": {"filled_shells": {"Fe 3d": {"electrons_per_atom": 5.7, "centre_eV": -5.43, "lower_mark_eV": -6.8, "upper_mark_eV": -1.6}, "Sb 5s": {"electrons_per_atom": 0.7, "centre_eV": -8.27, "lower_mark_eV": -9.9, "upper_mark_eV": -4.6}, "Sb 5p": {"electrons_per_atom": 1.1, "centre_eV": -4.85, "lower_mark_eV": -7.4, "upper_mark_eV": -2.3}, "O 2p": {"electrons_per_atom": 5.0, "centre_eV": -2.41, "lower_mark_eV": -6.3, "upper_mark_eV": -0.5}}, "shares_within_0.3_eV_of_the_valence_band_top_percent": {"O 2p": 90, "Fe 3d": 7, "Sb 5p": 1, "the rest": 2}, "shares_within_0.3_eV_of_the_conduction_band_bottom_percent": {"O 2p": 96, "Sb 5p": 1, "Fe 3d": 1, "the rest": 2}, "shares_of_the_highest_filled_state_percent": {"O 2p": 90, "Fe 3d": 8, "the rest": 2}, "shares_of_the_lowest_empty_state_percent": {"O 2p": 96, "Sb 5p": 1, "Fe 3d": 1, "the rest": 2}}, "ground_state": {"method": "r²SCAN+U", "program": "our DFT code", "energy_above_hull_meV_per_atom": 114, "magnetic_order": "antiferromagnetic"}, "run_times": {"this_property": ["Our DFT code, r²SCAN+U single point with density of states (34 atoms, 96 k-points, 490-point k-mesh for the density of states, spin-polarised): 6.5 min on 16 vCPUs (AMD EPYC)."]}}